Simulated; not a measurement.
{"formula": "Ba2Al", "space_group": "I4/mmm", "property": "Bader charges", "method": {"name": "r²SCAN+rVV10, with Bader's analysis of the density", "program": "our DFT code", "known_error": "In our tests on over 100 crystals, our DFT code's and VASP's mean charges of an element differed by 0.01 e in the median, and by about 0.3 e at most, in perchlorates, where our DFT code's match a calculation with all the electrons."}, "notes": ["A Bader charge is not an oxidation state: in a salt it's usually smaller, and in an alloy it also counts how the atoms share the space.", "Our own script averages the atoms' charges, and gives any maximum of the density on a bond between two like atoms of a non-metal or metalloid to those atoms.", "Electrons between the atoms, as in an electride, count as an atom's unless the density has a maximum there."], "caution": "The crystal's structure or ground state is in some doubt; see the notes after the results.", "structure": {"cell": {"a": 4.212, "c": 15.126}, "sites": [["Ba", "4e", 0, 0, 0.3743], ["Al", "2a", 0, 0, 0]], "relaxed_in": "r²SCAN+rVV10", "starting_structure": "a calculated one from the Alexandria database"}, "values": {"mean_charges_e": {"Ba": 0.82, "Al": -1.65}, "mean_basin_volumes_Å3": {"Ba": 41.2, "Al": 51.7}}, "ground_state": {"method": "r²SCAN+rVV10", "program": "our DFT code", "energy_above_hull_meV_per_atom": 62, "magnetic_order": "antiferromagnetic", "kind_of_order_is_decided_in_this_method": false}, "notes_on_the_results": {"notes": ["The remaining notes are on the crystal's structure and ground state.", "Another structure of this formula, one from Alexandria in space group C2/m, lies 24 meV per atom below the crystal.", "The magnetic order is undecided, since the lowest states are too close to rank with confidence. Only some starts reach its moments, and DFT often gives such a metal moments that the real one lacks, so this one's may not be real."]}, "run_times": {"this_property": ["Our DFT code, r²SCAN+rVV10 single point with Bader charges (6 atoms, 864 k-points, spin-polarised): 80 s on 16 vCPUs (Intel Xeon)."]}}